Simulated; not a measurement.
{"material": "amorphous Ge₁₈Ga₁₆Te₆₆", "family": "selector and phase-change alloys", "design": {"base": "Te", "second": "Ge", "second_percent": 18, "third": "Ga", "third_percent": 16, "fourth": null, "fourth_percent": 0}, "nominal_atomic_percent": {"Ga": 16.0, "Ge": 18.0, "Te": 66.0}, "method": "One cell of this glass, which learned potentials quenched from the melt and DFT then relaxed. One cell's values scatter about the glass's. The melts were cooled under a load, which was chosen to bring six trial glasses near their measured densities. So fast a quench leaves more disorder than a real glass has, and the composition may really crystallise or unmix. The cells were relaxed in r²SCAN+rVV10 at one k-point, without spin, first by VASP and then more tightly by our DFT code, which moved this cell's atoms by up to 1.22 Å. The density, the neighbours, the spectrum and HSE06's levels are our DFT code's, of the cells as it left them. The moduli, the formation energy and any dielectric constant are VASP's, of the cells as VASP had left them. A cell counts as relaxed if no force is over 0.15 eV/Å. A learned potential proposes how the ions follow a strain or a field, and directions in which it slides are pinned. That can leave one cell's modulus a fifth too high. The moduli are Voigt's averages, an upper bound. Neighbours are counted within 0.4 Å of the sum of their covalent radii but not across four-membered rings, and their means are over the atoms. The mean bond length averages each kind of bond's median. The formation energy is from the elements' crystals and molecules, whose runs had their own cutoff and k-meshes, with no correction. The electrons' responses are plain r²SCAN's. The spectrum is our DFT code's, of independent electrons on a 2×2×2 mesh, with the empty bands raised by HSE06's shift. Tauc's line is fitted where α is 100,000 to 400,000 per cm. The index is at 1550 nm, from that spectrum alone. The index leaves out the defects' absorption, below the Tauc gap or under 0.25 eV in r²SCAN. A nearly gapless cell's index can be a fifth from the others'. In plain r²SCAN this cell's gap is 0.49 eV at Γ, but 0.41 eV on the spectrum's mesh, so a gap at Γ overstates its band gap.", "check_against_measurements": {"summary": "Against measurements on chalcogenide films and glasses, this method's mean error, and its root-mean-square error in a change, were: density 3% low and 4% (32 cases, and 1 with no value); Young's modulus 14% low and 20% (32 cases); index 7% high and 11% (18 cases); dielectric constant κ 4% high and 24% (8 cases, and 2 with no value); Tauc gap 22% low and 29% (27 cases). Over amorphous materials of all sorts, they were 1% high and 2% for 50 bond lengths, and 1% high and 13% for 53 coordination numbers. Between like materials the Tauc gap did no better than predicting no change. There were too few cases to judge dielectric constant κ. No formation energy or thermal conductivity was compared. The check didn't have our DFT code's relaxation, spectra and levels, so the errors with those are untested.", "properties": {"density": {"bar": "met", "least_change_taken_as_resolved": "10%"}, "Young's modulus": {"bar": "missed, with an error in a change of 20%, against a bar of 13% and 44% for predicting no change", "least_change_taken_as_resolved": "22%"}, "refractive index": {"bar": "missed, with an error in a change of 11%, against a bar of 3.5% and 22% for predicting no change", "least_change_taken_as_resolved": "13%"}, "mean bond length": {"bar": "missed, with an error in a change of 2.7% among films, against a bar of 2% and 22% for predicting no change", "least_change_taken_as_resolved": "4%"}, "mean coordination number": {"bar": "missed, with an error in a change of 13% (15% among films), against a bar of 10% and 69% for predicting no change", "least_change_taken_as_resolved": "17%"}}, "failed": {"Tauc gap, between like materials": "an error in a change of 29%, against a bar of 9% and 24% for predicting no change"}}, "atoms_in_the_cell": {"Ga": 16, "Ge": 18, "Te": 66}, "density_g_per_cm3": 5.327, "youngs_modulus_gpa": null, "mean_coordination": 2.86, "mean_bond_length_angstrom": 2.67, "formation_energy_ev_per_atom": -0.082, "refractive_index": 3.85, "tauc_gap_ev": 0.75, "bulk_modulus_gpa": null, "shear_modulus_gpa": null, "electronic_dielectric_constant": 14.061, "hse06_gap_between_levels_at_gamma_ev": 0.77, "failures": [], "structure_from_the_learned_potential": {"cubic_cell_side_angstrom": 14.854, "positions_angstrom": {"Ga": [[10.541, 0.021, 10.109], [6.105, 14.037, 14.453], [1.432, 9.748, 8.485], [3.506, 10.738, 1.727], [13.412, 0.991, 13.165], [7.388, 10.701, 0.991], [3.867, 4.284, 5.246], [14.426, 6.908, 10.083], [11.809, 1.175, 4.131], [8.301, 2.391, 9.137], [5.394, 13.041, 3.173], [7.155, 11.395, 11.821], [7.944, 7.753, 14.305], [12.741, 13.89, 7.236], [11.95, 2.154, 7.277], [3.138, 13.245, 8.988]], "Ge": [[14.15, 11.966, 2.658], [0.714, 4.146, 3.0], [0.347, 10.142, 14.614], [11.064, 11.227, 4.589], [0.813, 3.505, 12.943], [2.336, 6.16, 8.244], [3.616, 11.419, 5.83], [11.739, 3.092, 1.111], [2.154, 7.421, 2.753], [11.44, 10.519, 0.275], [10.077, 8.21, 6.549], [2.248, 1.561, 10.722], [8.113, 6.228, 8.362], [6.001, 0.27, 6.058], [13.609, 7.273, 6.613], [14.043, 2.51, 1.915], [9.267, 3.231, 4.525], [6.613, 5.443, 11.63]], "Te": [[4.376, 6.483, 4.047], [2.727, 9.14, 14.673], [9.177, 8.761, 10.201], [8.862, 11.681, 5.95], [14.391, 9.649, 12.173], [6.118, 1.798, 0.083], [14.334, 1.112, 7.5], [11.213, 5.613, 1.517], [12.548, 13.455, 13.623], [11.473, 8.646, 4.407], [11.977, 3.679, 5.125], [3.322, 0.938, 8.499], [9.42, 8.97, 1.289], [3.918, 13.279, 0.988], [2.331, 5.021, 1.099], [12.741, 5.956, 11.817], [5.409, 12.285, 8.144], [4.14, 4.356, 7.901], [5.977, 13.691, 11.873], [11.229, 12.429, 2.292], [1.42, 12.104, 7.312], [5.728, 6.796, 9.611], [9.06, 5.645, 3.268], [2.69, 14.684, 12.581], [2.57, 9.741, 10.883], [11.297, 6.253, 7.678], [14.131, 0.344, 3.344], [7.669, 3.83, 7.071], [9.749, 11.552, 11.834], [3.687, 14.01, 4.947], [13.751, 9.122, 8.842], [11.555, 2.806, 13.399], [9.915, 14.329, 12.622], [10.019, 1.506, 2.201], [11.925, 8.493, 12.745], [3.297, 3.493, 12.082], [0.373, 12.714, 0.102], [10.537, 0.163, 6.191], [5.77, 10.33, 3.077], [14.686, 6.387, 3.859], [7.571, 7.711, 6.204], [2.699, 8.242, 6.79], [1.785, 10.582, 3.661], [6.724, 5.891, 0.808], [8.228, 14.66, 8.904], [7.583, 14.098, 4.064], [8.97, 6.516, 12.226], [12.373, 13.126, 9.655], [1.602, 12.709, 11.051], [5.914, 2.644, 4.456], [0.646, 1.551, 14.81], [4.922, 6.037, 13.522], [13.539, 9.279, 1.592], [4.375, 1.94, 2.192], [1.829, 2.731, 4.82], [2.163, 6.866, 10.809], [13.318, 11.801, 5.761], [10.386, 10.393, 8.001], [10.952, 2.711, 9.661], [0.111, 5.678, 14.189], [14.467, 2.137, 10.847], [8.252, 13.069, 0.663], [6.887, 2.877, 11.318], [6.527, 10.05, 9.578], [6.207, 9.696, 13.687], [14.765, 5.153, 8.067]]}}, "structure_relaxed_by_dft": {"cubic_cell_side_angstrom": 15.008, "positions_angstrom": {"Ga": [[10.489, 14.998, 10.164], [6.17, 14.069, 14.97], [1.493, 9.86, 8.387], [3.705, 10.7, 2.037], [13.578, 1.03, 13.29], [7.525, 10.766, 1.156], [3.977, 4.46, 5.292], [14.595, 6.965, 10.145], [12.026, 1.301, 4.119], [8.341, 2.381, 9.219], [5.561, 13.101, 3.49], [7.192, 11.487, 12.233], [7.984, 7.915, 14.371], [12.775, 14.111, 7.178], [12.002, 2.214, 7.269], [1.898, 13.681, 8.918]], "Ge": [[14.275, 11.87, 2.724], [0.97, 4.134, 2.855], [0.434, 10.131, 14.924], [11.139, 11.425, 4.574], [1.001, 3.435, 13.048], [2.274, 6.203, 8.407], [4.28, 11.739, 6.867], [12.038, 3.233, 1.046], [2.264, 7.751, 3.055], [11.544, 10.735, 0.197], [10.147, 8.293, 6.467], [2.31, 1.354, 10.943], [8.228, 6.212, 8.331], [6.482, 0.549, 6.165], [13.823, 7.471, 6.734], [14.344, 2.555, 1.805], [9.48, 3.371, 4.362], [6.646, 5.553, 11.573]], "Te": [[4.501, 6.574, 3.846], [2.76, 8.707, 0.479], [9.286, 8.96, 10.149], [8.869, 11.985, 5.845], [14.682, 9.88, 12.431], [5.977, 1.665, 0.285], [14.359, 1.129, 7.461], [11.553, 5.753, 1.504], [12.591, 13.669, 13.631], [11.54, 8.824, 4.357], [12.155, 3.8, 5.124], [2.996, 1.038, 8.486], [9.575, 9.04, 1.174], [3.959, 13.25, 1.347], [2.62, 4.6, 0.883], [12.993, 6.028, 11.963], [4.278, 12.603, 9.491], [4.271, 4.5, 8.043], [6.175, 13.862, 12.406], [11.568, 12.611, 2.265], [1.526, 12.051, 6.883], [5.706, 6.826, 9.377], [9.245, 5.724, 3.029], [2.362, 14.227, 12.407], [3.193, 10.124, 10.412], [11.479, 6.493, 7.743], [14.288, 0.403, 3.258], [7.762, 3.835, 7.161], [9.761, 11.648, 11.853], [4.194, 14.137, 5.511], [13.978, 9.257, 8.947], [11.769, 2.885, 13.515], [9.977, 14.412, 12.746], [10.24, 1.72, 2.169], [12.326, 8.587, 12.815], [3.457, 3.307, 12.177], [0.43, 12.679, 0.297], [10.621, 0.242, 6.077], [6.005, 10.405, 3.341], [0.01, 6.496, 3.371], [7.679, 7.611, 6.122], [2.555, 8.138, 6.725], [1.868, 10.214, 3.893], [6.851, 5.877, 0.535], [8.148, 14.814, 8.985], [7.762, 14.391, 4.0], [8.955, 6.765, 12.188], [12.197, 13.143, 9.502], [0.153, 13.448, 10.835], [6.012, 2.851, 4.487], [0.717, 1.434, 14.853], [4.98, 6.165, 13.474], [13.558, 9.35, 1.558], [4.318, 1.905, 2.451], [1.823, 3.018, 5.038], [2.117, 7.031, 10.891], [13.371, 11.942, 5.829], [10.367, 10.514, 7.826], [10.993, 2.65, 9.703], [0.372, 5.562, 14.42], [14.709, 2.14, 11.048], [8.416, 13.118, 0.846], [7.052, 3.006, 11.446], [6.615, 9.795, 10.052], [6.171, 9.852, 14.063], [14.865, 5.19, 8.137]]}}, "structure_as_vasp_had_left_it": {"cubic_cell_side_angstrom": 15.004, "positions_angstrom": {"Ga": [[10.539, 14.981, 10.077], [6.155, 14.082, 14.731], [1.317, 9.851, 8.596], [3.654, 10.738, 1.942], [13.544, 0.985, 13.292], [7.494, 10.869, 1.013], [3.988, 4.474, 5.257], [14.502, 6.967, 10.22], [12.036, 1.248, 4.116], [8.352, 2.438, 9.189], [5.497, 13.143, 3.293], [7.242, 11.457, 12.04], [7.965, 7.936, 14.425], [12.897, 14.069, 7.221], [12.085, 2.173, 7.271], [2.803, 13.448, 9.134]], "Ge": [[14.268, 11.943, 2.678], [0.907, 4.199, 2.91], [0.385, 10.076, 14.87], [11.211, 11.372, 4.626], [0.856, 3.463, 13.071], [2.307, 6.167, 8.379], [4.075, 11.548, 6.369], [11.958, 3.233, 1.085], [2.222, 7.858, 3.139], [11.512, 10.766, 0.224], [10.144, 8.304, 6.531], [2.229, 1.542, 10.873], [8.181, 6.284, 8.36], [6.1, 0.404, 6.124], [13.734, 7.404, 6.749], [14.274, 2.608, 1.856], [9.502, 3.376, 4.45], [6.642, 5.596, 11.609]], "Te": [[4.459, 6.689, 3.932], [2.689, 8.681, 0.499], [9.336, 8.808, 10.268], [8.973, 11.854, 5.957], [14.604, 9.574, 12.405], [5.712, 1.673, 0.049], [14.467, 1.136, 7.537], [11.46, 5.76, 1.475], [12.621, 13.595, 13.54], [11.59, 8.759, 4.424], [12.225, 3.755, 5.106], [3.266, 0.967, 8.606], [9.515, 9.124, 1.229], [3.937, 13.235, 1.107], [2.517, 4.679, 0.901], [12.888, 5.982, 12.016], [5.22, 12.495, 8.729], [4.391, 4.547, 8.002], [6.187, 13.804, 12.169], [11.499, 12.609, 2.319], [1.501, 12.108, 7.261], [5.723, 6.99, 9.498], [9.224, 5.737, 3.118], [2.568, 14.715, 12.675], [2.564, 9.794, 10.952], [11.399, 6.362, 7.682], [14.306, 0.39, 3.23], [7.582, 3.868, 7.164], [9.83, 11.527, 11.856], [3.849, 14.024, 5.158], [13.788, 9.196, 8.975], [11.71, 2.815, 13.546], [10.0, 14.362, 12.644], [10.17, 1.719, 2.235], [12.085, 8.491, 12.917], [3.31, 3.516, 12.154], [0.405, 12.635, 0.183], [10.712, 0.171, 6.1], [5.979, 10.444, 3.195], [14.989, 6.571, 3.503], [7.647, 7.729, 6.172], [2.554, 8.275, 6.92], [1.862, 10.383, 3.876], [6.859, 5.89, 0.615], [8.208, 14.886, 8.884], [7.635, 14.378, 4.071], [8.984, 6.723, 12.272], [12.366, 13.22, 9.582], [1.22, 12.922, 11.117], [5.959, 2.775, 4.455], [0.655, 1.485, 14.9], [4.998, 6.186, 13.539], [13.53, 9.378, 1.579], [4.255, 1.886, 2.368], [1.823, 3.044, 5.047], [2.135, 7.006, 10.933], [13.469, 11.905, 5.813], [10.477, 10.502, 7.928], [11.006, 2.693, 9.661], [0.239, 5.601, 14.428], [14.585, 2.199, 10.996], [8.366, 13.242, 0.779], [7.023, 3.046, 11.414], [6.684, 10.121, 9.724], [6.18, 9.861, 13.92], [14.875, 5.173, 8.226]]}}, "notes_on_the_results": {"why_null": "Values of youngs_modulus_gpa, bulk_modulus_gpa and shear_modulus_gpa that aren't known to be sound are left out."}, "run_times": ["melt and quench on a learned NEP in LAMMPS, and an anneal on PET-MAD-S 1.6, 6 runs (100 atoms): 905 to 1,063 s each on 4 vCPUs (AMD EPYC).", "r²SCAN+rVV10 relaxation in our DFT code, 6 runs (100 atoms): 89 to 375 s each on 8 vCPUs (AMD EPYC).", "r²SCAN optical spectrum and HSE06 levels in our DFT code, 6 runs (100 atoms): 125 to 236 s each on 16 vCPUs (AMD EPYC)."]}